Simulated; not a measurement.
{"formula": "Sc5AgIn4", "space_group": "P4/mmm", "property": "plasma frequency and Fermi velocity", "method": {"name": "r²SCAN", "program": "The DFT code and BoltzTraP2 26.3.1", "known_error": "In our tests on 28 metals, its plasma frequencies missed the measured ones by 13% in the median and were mostly too high, most of all in the magnets Fe and FeSn, at 1.7 and 2.6 times the measured."}, "notes": ["BoltzTraP2 interpolated the bands from 675 irreducible k-points. The sums over the Fermi surface are at 300 K, without spin–orbit coupling. The plasma frequency is Drude's, unscreened. All electrons are taken to have one mean free path λ, which isn't calculated. Correlations that make electrons heavier are left out.", "These are the figures of the magnetic order that is given, and can change much with that order.", "The remaining notes are on the crystal's structure and ground state.", "r²SCAN can give a metal moments that are too large, or that the real one lacks, and can choose the wrong order."], "caution": "The crystal's structure or ground state is in some doubt; see the notes after the results.", "structure": {"cell": {"a": 3.283, "c": 20.307}, "sites": [["Sc", "1a", 0, 0, 0], ["Sc", "2g", 0, 0, 0.2069], ["Sc", "2g", 0, 0, 0.4113], ["Ag", "1d", 0.5, 0.5, 0.5], ["In", "2h", 0.5, 0.5, 0.1037], ["In", "2h", 0.5, 0.5, 0.3104]], "relaxed_in": "r²SCAN", "starting_structure": "a calculated one from the Alexandria database"}, "values": {"plasma_frequency_eV": 3.23, "rms_fermi_velocity_1e5_m_per_s": 3.76, "resistivity_times_mean_free_path_1e-16_ohm_m2": 20.1, "lowest_plasma_frequency_eV": 2.79, "highest_plasma_frequency_eV": 3.43, "resistivity_times_mean_free_path_along_best_axis_1e-16_ohm_m2": 19.0, "resistivity_times_mean_free_path_along_worst_axis_1e-16_ohm_m2": 22.6, "spin_polarisation_of_current_percent": -10}, "ground_state": {"method": "r²SCAN", "program": "dft", "energy_above_hull_meV_per_atom": 17, "magnetic_order": "ferrimagnetic", "kind_of_order_is_decided_in_this_method": false}, "notes_on_the_results": {"notes": ["The plasma frequency is 3.43 eV in the ab plane and 2.79 along c, with a root mean square of 3.23.", "The resistivity times λ is 19.0 × 10⁻¹⁶ Ω m² in the ab plane and 22.6 along c, with a harmonic mean of 20.1.", "The mean plasma frequency is 2.16 eV for the majority spin and 2.40 eV for the minority spin, which add in squares. In these sums the two spins have 0.31 and 0.31 states per eV and atom, with root-mean-square velocities of 3.57 and 3.94 × 10⁵ m/s. With one relaxation time, the current's spin polarisation is 10%, in favour of the minority spin.", "The remaining notes are on the crystal's structure and ground state.", "The magnetic order is undecided, since the lowest states are too close to rank with confidence."]}, "run_times": {"this_property": ["r²SCAN single point with band energies, 7 runs (10 atoms, 484 k-points, spin-polarised): from 16 s (bands at 56 k-points) to 44 s (bands at 675 k-points) on 16 vCPUs (AMD EPYC), summing to 3.5 min.", "BoltzTraP2, band interpolation and Boltzmann transport, 4 runs (10 atoms, 19 bands): from 12 s (56 irreducible k-points) to 21 s (675 irreducible k-points) on 4 vCPUs (AMD EPYC), summing to 61 s.", "Together these used 60 vCPU-minutes."]}}